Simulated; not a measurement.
{"formula": "Ag3RhCl8", "space_group": "C222", "property": "altermagnetism and spin splitting", "method": {"name": "r²SCAN+rVV10", "program": "dft", "known_error": "Its classing of a given order agreed with a second analysis for all 137 antiferromagnets in our tests, so it is as sure as the calculated order and structure."}, "notes": ["These values belong to the calculated collinear order, which may well not be the real one, and another order would have others.", "The remaining notes are on the crystal's structure and ground state.", "Without a U, r²SCAN+rVV10 can turn an insulating oxide or halide with moments into a metal.", "r²SCAN+rVV10 can give a metal moments that are too large, or that the real one lacks, and can choose the wrong order."], "structure": {"cell": {"a": 6.979, "b": 10.821, "c": 7.497}, "sites": [["Ag", "2a", 0, 0, 0], ["Ag", "4k", 0.25, 0.25, 0.7523], ["Rh", "2d", 0, 0, 0.5], ["Cl", "4g", 0, 0.2267, 0], ["Cl", "4h", 0, 0.2161, 0.5], ["Cl", "8l", 0.2401, -0.0028, 0.7174]], "relaxed_in": "r²SCAN+rVV10", "starting_structure": "a calculated one from the Alexandria database"}, "values": {"is_altermagnet": false, "largest_spin_moment_within_a_sphere_μB": 0.33}, "ground_state": {"method": "r²SCAN+rVV10", "program": "dft", "energy_above_hull_meV_per_atom": 21, "magnetic_order": "antiferromagnetic"}, "notes_on_the_results": {"notes": ["In the calculated order, spins are opposed in half of the Ag1–Ag1 pairs at 6.44 Å and in all at 6.98 Å. An element's sites are numbered as they come in the structure. The real crystal's pattern can be another.", "It isn't an altermagnet, since a translation takes one spin's atoms to the other's, which makes the two spins' bands the same at every k-point. None of the orders that were searched is one."]}}